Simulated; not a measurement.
{"formula": "C11H18O3", "space_group": "P2_1", "property": "refractive index and optical absorption", "method": {"name": "r²SCAN+rVV10 by independent particles, moved to HSE06's gap, without excitons, local fields, phonons or spin–orbit coupling", "program": "dft", "known_error": "In our tests on three crystals of molecules or rare-gas atoms the refractive index was 6 to 9% too high, partly because their relaxed cells are denser than the measured ones."}, "notes": ["Local fields, which are strong in a molecule or a molecular ion, would lower the index most along its bonds, and can halve the birefringence, though they hardly changed a carbonate's.", "The onsets rest on HSE06's gap, which is too narrow in such crystals, and leave out excitons, which lower a real edge and so take back much of that error, or reverse it. In our two tests, that gap lay 0.3 and 0.4 eV above the measured edge of absorption.", "Coordinates of k are in the reciprocal axes of the conventional cell.", "The remaining notes are on the crystal's structure and ground state.", "In a crystal of molecules, the gap in r²SCAN+rVV10 was typically 35 to 45% narrower than by G₀W₀ in our tests."], "structure": {"cell": {"a": 7.436, "b": 6.486, "c": 10.998, "beta": 90.55}, "sites": [["C", "2a", 0.0376, 0, 0.1509], ["C", "2a", 0.1844, 0.7323, 0.3686], ["C", "2a", 0.2094, 0.5757, 0.1609], ["C", "2a", 0.2322, 0.7574, 0.5839], ["C", "2a", 0.2334, 0.9668, 0.1885], ["C", "2a", 0.2507, 0.5398, 0.5393], ["C", "2a", 0.2502, 0.8823, 0.4665], ["C", "2a", 0.2701, 0.7509, 0.2445], ["C", "2a", 0.3246, 0.0639, 0.975], ["C", "2a", 0.3594, 0.8168, 0.6865], ["C", "2a", 0.3638, 1.0041, 0.0877], ["H", "2a", -0.0006, 0.901, 0.0746], ["H", "2a", 0.0158, 0.1595, 0.1224], ["H", "2a", 0.0537, 0.4683, 0.7743], ["H", "2a", 0.0375, 0.7396, 0.3621], ["H", "2a", 0.063, 0.5597, 0.1616], ["H", "2a", 0.0918, 0.7706, 0.613], ["H", "2a", 0.1878, 0.0921, 0.9446], ["H", "2a", 0.2084, 0.1708, 0.5096], ["H", "2a", 0.2668, 0.4286, 0.1896], ["H", "2a", 0.2502, 0.6042, 0.0672], ["H", "2a", 0.2657, 0.0792, 0.2602], ["H", "2a", 0.3355, 0.7256, 0.7681], ["H", "2a", 0.3393, 0.9789, 0.7095], ["H", "2a", 0.3929, 0.917, 0.4508], ["H", "2a", 0.416, 0.7401, 0.2595], ["H", "2a", 0.43, 0.0875, 0.9093], ["H", "2a", 0.4996, 0.7972, 0.6598], ["H", "2a", 0.5044, 0.978, 0.112], ["O", "2a", 0.146, 0.063, 0.4633], ["O", "2a", 0.2286, 0.5294, 0.4188], ["O", "2a", 0.283, 0.3849, 0.5983]], "relaxed_in": "r²SCAN+rVV10", "starting_structure": "a measured one from the Crystallography Open Database"}, "values": {"refractive_index_at_long_wavelengths": 1.59, "electronic_permittivity": 2.52, "refractive_index_at_589_nm": 1.6, "refractive_index_at_589_nm_by_polarisation": {"at 12° from a": 1.55, "along b": 1.59, "at 13° from c": 1.66}, "birefringence_at_long_wavelengths": 0.098, "birefringence_at_589_nm": 0.107, "abbe_number": 56, "onset_of_direct_absorption_at_1_per_μm_eV": 6.02, "onset_above_band_gap_eV": 0.3, "onset_of_direct_absorption_at_10_per_μm_eV": 6.69, "direct_absorption_at_589_nm_per_μm": 0, "efficiency_of_an_ideal_solar_cell_0.5_μm_thick_by_direct_absorption_percent": 0.0}, "ground_state": {"method": "r²SCAN+rVV10", "program": "dft", "energy_above_hull_meV_per_atom": 136, "magnetic_order": "none"}, "notes_on_the_results": {"notes": ["Every transition is moved up by 1.01 eV, which makes the least direct gap 5.77 eV, as in HSE06. The band gap in HSE06 is 5.73 eV, and without phonons nothing is absorbed between the two.", "The transition across r²SCAN+rVV10's least direct gap, at the zone-boundary point k = (0.5, 0, 0), is weak: its Kane energy 2|p|²/m is 0.01 eV, as a mean over polarisations. The first transition at that point whose mean Kane energy is 1 eV or more lies 1.15 eV higher.", "Some polarisation reaches 1 per μm at 5.84 eV, and at 6.74 eV all of them do, a spread of 0.90 eV. The first polarisation lies nearly perpendicular to the ab plane and the last at 6° from a, 88° apart. In between, the strongest absorption falls back to 1.1 per μm, at 5.96 eV.", "Up to 13 eV, the mean ε₂, smoothed by 0.1 eV, has a peak of 2.7 at 6.9 eV.", "The remaining notes are on the crystal's structure and ground state.", "Its volume ends 6% smaller than in the measured structure from which it began. The calculation leaves out thermal and zero-point expansion."]}, "run_times": {"this_property": ["HSE06 single point with band energies (64 atoms, 12 k-points, bands at 6 k-points): 28 s on 16 vCPUs (AMD EPYC).", "r²SCAN+rVV10 single point with independent-particle optics (64 atoms, 36 k-points, 18-point k-mesh for the optics, 220 bands, k·p interpolation between the k-points): 38 s on 16 vCPUs (AMD EPYC).", "r²SCAN+rVV10 single point with independent-particle optics (64 atoms, 36 k-points, 1 k-point for the optics, 98 empty bands): 42 s on 16 vCPUs (Intel Xeon).", "Together these used 29 vCPU-minutes."]}}